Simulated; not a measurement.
{"formula": "NbCrGe", "space_group": "P-62m", "property": "magnetic ground state among collinear orders", "method": {"name": "r²SCAN", "program": "dft", "known_error": "On metals of V to Ni other than oxides and halides in our tests, it told rightly whether a magnet has a net moment or is an antiferromagnet in 82 of 96, made strong magnets' net moments 14% too large on average, and gave moments to 13 of 22 that have no magnetic order."}, "notes": ["The moments are spins alone, and a site's is that within a sphere whose radius is about 0.4 of its atom's shortest bond.", "A label such as Ge1 counts that element's sites, in the structure's order.", "The polarisation is averaged over about 0.1 eV.", "Moments that are too large can reverse the polarisation's sign, as they do in iron.", "r²SCAN puts the magnetic metals Cr, Fe and Co too low in energy beside many of their compounds, so one that has been made can seem unstable, most of all where that element is among its competing phases.", "In our tests r²SCAN made most magnetic metals' net moments too large, a few by over half. A weak moment can be several times too large, and even a large one may not be real.", "r²SCAN's large moments on Cr made several metals' volumes over 5% too large in our tests."], "caution": "Some of these results are doubtful; see the notes after them.", "structure": {"cell": {"a": 6.617, "c": 3.686}, "sites": [["Nb", "3f", 0.4159, 0, 0], ["Cr", "3g", 0.7512, 0, 0.5], ["Ge", "1a", 0, 0, 0], ["Ge", "2d", "1/3", "2/3", 0.5]], "relaxed_in": "r²SCAN", "starting_structure": "a calculated one from the Materials Project"}, "values": {"magnetic_order": "ferromagnetic", "kind_of_order_is_decided_in_this_method": true, "net_moment_μB_per_formula_unit": 2.37, "magnetisation_T": 0.59, "site_moments_μB": {"Nb": -0.41, "Cr": 2.68, "Ge1": -0.08}, "spin_polarisation_at_fermi_level_percent": 69, "list_of_orders": [{"order": "parallel spins", "energy_meV_per_magnetic_atom": 0}, {"order": "spins opposed in 2/3 of the Cr–Cr pairs at 2.85 Å, none at 3.69 Å and 1/3 at 4.39 Å", "energy_meV_per_magnetic_atom": 37}, {"order": "spins opposed in none of the Cr–Cr pairs at 2.85 Å, half at 3.69 Å and none at 4.39 Å", "energy_meV_per_magnetic_atom": 80}, {"order": "spins opposed in 2/3 of the Cr–Cr pairs at 2.85 Å, none at 3.69 Å and 2/3 at 4.39 Å", "energy_meV_per_magnetic_atom": 112}]}, "ground_state": {"method": "r²SCAN", "program": "dft", "energy_above_hull_meV_per_atom": 13}, "notes_on_the_results": {"notes": ["By their coarse meshes of k-points, the list's energies can be several meV off.", "Learned potentials relaxed some other structures of this formula and put them higher, and DFT didn't calculate them, so one may still be lower.", "This is the lowest state found from 17 collinear starts. The list's distances and energies, per Cr, are from rougher runs with fewer k-points, on the structure relaxed from parallel spins. With the two compared states relaxed and with the full k-points, the best other state lies 32 meV per Cr higher. The list leaves out further states, from +128 up."]}}